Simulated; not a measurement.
{"formula": "Ag2Al2Te3Se", "space_group": "C2", "property": "point defect", "of": {"defect": "Se on Al's site"}, "method": {"name": "HSE06 supercell at one k-point, with the atoms held where r²SCAN+rVV10 left them after a search in PBEsol, and corrected for its size", "program": "VASP 6.6.1, with our DFT code for the band gap and the permittivities, and pydefect 0.10.1 for the correction", "known_error": "This sort of defect wasn't checked systematically, but donors' levels deeper than 0.1 eV were 0.3 eV from measured ones on average, and anion vacancies' 0.5 eV; it binds localised holes less deeply than our study in r²SCAN, by up to 2 eV in the widest gaps."}, "notes": ["Charges from +3 to −3 were calculated, in a supercell of 48 atoms whose images lie 11.6 Å apart. There, at one mean-value k-point, away from Γ, VASP relaxed 29 defect structures with PBEsol, and then, with r²SCAN+rVV10, the best at each charge that the defect held. A relaxation stops, often at its first step in the second functional, once it is predicted to gain under 4 meV more in the first or 8 meV in the second, and that gain is counted. One that runs out of steps may have up to 50 meV left. The size correction (after Kumagai and Oba) uses a static permittivity of 9.1 to 9.4 by axis.", "The remaining notes are on the crystal's structure and ground state.", "r²SCAN+rVV10 puts Cu's and Ag's filled d levels too high, so such a compound's gap is typically 0.6 to 1.1 eV too narrow, and can close.", "With spin–orbit coupling a gap in r²SCAN+rVV10 is usually too narrow, so it needn't be nearer the real one than the gap without."], "caution": "Some of these results are doubtful; see the notes after them.", "structure": {"cell": {"a": 13.175, "b": 6.289, "c": 6.218, "beta": 117.11}, "sites": [["Ag", "4c", 0.1188, 0, 0.8582], ["Al", "4c", 0.1205, 0.4774, 0.3822], ["Te", "2a", 0, 0.7102, 0], ["Te", "4c", 0.25, 0.7346, 0.7307], ["Se", "2b", 0, 0.27, 0.5]], "relaxed_in": "r²SCAN+rVV10", "starting_structure": "a calculated one from the Open Quantum Materials Database"}, "values": {"host_band_gap_eV": 2.07, "stable_charges": [1, 0, -1, -3], "further_charges_may_be_stable": true, "transition_levels": [{"charges": "+1/0", "above_valence_band_eV": 0.38, "below_conduction_band_eV": 1.69}, {"charges": "0/-1", "above_valence_band_eV": 0.74, "below_conduction_band_eV": 1.33}, {"charges": "-1/-3", "above_valence_band_eV": 1.69, "below_conduction_band_eV": 0.37}]}, "ground_state": {"method": "r²SCAN+rVV10", "program": "our DFT code", "energy_above_hull_meV_per_atom": 15, "magnetic_order": "none"}, "notes_on_the_results": {"notes": ["VASP then ran HSE06 on six of the defect's structures and on the perfect cell, with the atoms held. Those are the states that were stable in r²SCAN or might become so, and the hybrid hasn't tested any other charge. The valence-band top is the perfect cell's highest level, moved by r²SCAN's step from its k-point to the true top, and the gap of 2.1 eV is HSE06's by our DFT code. These values leave out spin–orbit coupling, which narrows the ground state's gap by 0.13 eV.", "As the Fermi level rises through the gap, the defect's charge goes from +1 to 0, then −1, then −3. (+1/0) lies 0.38 eV above the valence-band top and 1.69 eV below the conduction-band bottom. (0/−1) lies 0.74 eV above the valence-band top and 1.33 eV below the conduction-band bottom. (−1/−3) lies 1.69 eV above the valence-band top and 0.37 eV below the conduction-band bottom. It takes more than one electron at once, but there the charge −2 lies 0.09 eV higher, so near that a negative U isn't shown.", "Counting from the valence-band top, the study from r²SCAN+rVV10's energies, in the same gap, has (+1/0) unsettled at 0.42 eV; (0/−1) at 0.85 eV; (−1/−2) at 1.66 eV; (−2/−3) at 1.69 eV. That study's energy at a charge of 0 isn't plain r²SCAN's, whose self-interaction tends to spread a carrier. The trapped hole's energy is taken from its orbital, as calculated in the same structure without that carrier.", "At a charge of +1, it has 1 Se at 2.69 Å and 3 Te at 2.78 Å, where Al had 1 Se at 2.41 Å and 3 Te at 2.62 Å. At a charge of 0, with one unpaired electron and 79% of the atoms' spin on one Te and one Se, it has 2 Te at 2.67 to 2.71 Å and 1 Se at 2.71 Å, where Al had 1 Se at 2.41 Å and 3 Te at 2.62 Å (of which 1 Te is now 3.28 Å away), and lies 0.7 Å off the site. At a charge of −1, it has 2 Te at 2.66 to 2.70 Å and 1 Se at 2.73 Å, where Al had 1 Se at 2.41 Å and 3 Te at 2.62 Å (of which 1 Te is now 3.53 Å away), and lies 1.0 Å off the site. At a charge of −3, it has 1 Al at 2.35 Å and 1 Te at 2.58 Å, where Al had 1 Se at 2.41 Å and 3 Te at 2.62 Å (of which 2 Te are now 3.08 to 3.81 Å away and 1 Se is now 3.59 Å away), and lies 2.0 Å off the site, and one Te atom has moved 1.3 Å away from the defect's site.", "With self-interaction taken out, the study in r²SCAN traps a hole 0.85 eV from the valence-band top, at a charge of 0. Methods can differ by half an eV or more on such a carrier, even on one structure.", "At a charge of −3 it has moved so far that it is really an interstitial beside a vacancy. Only the nearest neighbours are listed, so longer bonds may be left out."]}, "run_times": {"this_property": ["Our DFT code, r²SCAN single point, 2 runs (8 atoms): 12 s (48 k-points) and 15 s (180 k-points) on 4 vCPUs (AMD EPYC).", "Our DFT code, r²SCAN single point with band energies, 3 runs (8 atoms): from 7 s (48 k-points, bands at 5 k-points) to 23 s (75 k-points, bands at 4 k-points) on 4 vCPUs, summing to 46 s.", "Our DFT code, HSE06 single point with band energies (8 atoms, 50 k-points, bands at 3 k-points): 1.7 min on 16 vCPUs (AMD EPYC).", "Our DFT code, r²SCAN DFPT Γ-point phonons, permittivity and Born charges with their ground state (8 atoms, 72 k-points, 6×6×6 k-mesh for the density and further k-points of its own for the field's response): 6 s on one H100 GPU.", "pydefect, finite-size charge corrections, 40 runs: 2 to 4 s each on 4 vCPUs (AMD EPYC), summing to 93 s.", "Its runs, timed or not, include those on the perfect crystal, and the semilocal search for the defect's structures."]}}